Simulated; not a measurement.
{"formula": "CaTe2F10", "space_group": "C2/c", "property": "spin–orbit splittings at the band edges", "method": {"name": "r²SCAN with spin–orbit coupling", "program": "dft", "known_error": "In our tests on 11 semiconductors with no atom heavier than tellurium, r²SCAN's split-off energies were typically 5% under the measured ones (in Carrier and Wei, arXiv:cond-mat/0403409), while its gaps are usually too narrow, and its spin splittings have had only one test against measurement (Sakano et al., arXiv:1205.3005)."}, "notes": ["The bands, and so the gap, were made self-consistent with spin–orbit coupling, with no atom moved.", "The crystal has an inversion, which with time reversal keeps every level twofold, so no band's spins are split.", "Coordinates of k are in the reciprocal axes of the conventional cell.", "The remaining notes are on the crystal's structure and ground state.", "The gap of a halide in r²SCAN+rVV10 is typically 25 to 35% too narrow, by our tests."], "caution": "The crystal's structure or ground state is in some doubt; see the notes after the results.", "values": {"r²SCAN_gap_without_the_coupling_eV": 5.83, "r²SCAN_gap_with_the_coupling_eV": 5.73, "valence_top_at": "near k = (0.03, 0.39, −0.01)", "conduction_bottom_at": "near k = (0.33, 0, −0.25)", "valence_spin_splitting_meV": 0, "valence_spin_splitting_coefficient_α_eV_Å": 0, "conduction_spin_splitting_meV": 0, "conduction_spin_splitting_coefficient_α_eV_Å": 0}, "structure": {"cell": {"a": 17.511, "b": 4.269, "c": 10.123, "beta": 111.02}, "sites": [["Ca", "4e", 0, 0.1287, 0.25], ["Te", "8f", 0.1538, 0.4985, 0.549], ["F", "8f", 0.0612, 0.227, 0.511], ["F", "8f", 0.0658, 0.3386, 0.8614], ["F", "8f", 0.0939, 0.3029, 0.1593], ["F", "8f", 0.1733, 0.167, 0.429], ["F", "8f", 0.1978, 0.2177, 0.706]], "relaxed_in": "r²SCAN+rVV10", "starting_structure": "a calculated one from the Open Quantum Materials Database"}, "ground_state": {"method": "r²SCAN+rVV10", "program": "dft", "energy_above_hull_meV_per_atom": 9, "magnetic_order": "none"}, "notes_on_the_results": {"notes": ["Without the coupling, neither edge is a threefold level that lies clear of the other bands, so no split-off energy is given.", "The remaining notes are on the crystal's structure and ground state.", "The crystal's relaxation moved far from the starting structure."]}, "run_times": {"this_property": ["r²SCAN single point (26 atoms, 36 k-points): 12 s on 4 vCPUs (AMD EPYC).", "r²SCAN single point (26 atoms, 108 k-points): 12 s on 16 vCPUs (AMD EPYC).", "r²SCAN single point with band energies, 3 runs (26 atoms, 36 k-points): from 6 s (bands at 15 k-points) to 14 s (bands at 65 k-points) on 16 vCPUs (AMD EPYC), summing to 29 s.", "r²SCAN+SOC single point with band energies (26 atoms, 36 k-points, with a search for the band edges over many further k-points): 23 s on 16 vCPUs (AMD EPYC).", "Together these used 18 vCPU-minutes."]}}